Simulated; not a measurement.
{"series": "ZnO with n Be on cation sites, in a cell of 48 formula units, as a film at 0% strain", "what_changes": "the number n", "about": "These values are gathered from the members' own records, and the series may have further members that aren't given here. A pair of members is compared in the methods that have both. The methods disagree on it if two put it in opposite orders, each by more than any stated margin, and it's otherwise too close to tell if one is within that margin. Signs are counted likewise. A percentage is null where the mean size is within the margin. Agreement between methods doesn't show that they're right.", "quantities": [{"quantity": "the wurtzite phase's gap, in eV", "methods_and_checks": ["DFT, from structures that the learned potential PET-MAD proposed. Each semilocal functional has its own relaxations, and any other method is a single point on those of r²SCAN+rVV10. A film is a bulk cell, strained from its own composition's stress-free wurtzite phase. The gap counts a defect's level. The nearest checks against measurements follow. The HSE06 gap, against AlScN, AlBN, AlYN and ZnMgO films: 12% off on 13 values (mark 10%); the changes are 39% off; 7 of 8 go the right way. This missed our marks."], "members": [{"member": "n = 0 (Zn48O48)", "r²SCAN+rVV10": 1.21, "r²SCAN": 1.26, "PBEsol": 0.72, "LDA": 0.81, "HSE06": 2.57, "G₀W₀@r²SCAN": 3.09}, {"member": "n = 4 (Zn44Be4O48)", "r²SCAN+rVV10": 1.47, "r²SCAN": 1.51, "PBEsol": 0.97, "LDA": 1.07, "HSE06": 2.81}, {"member": "n = 12 (Zn36Be12O48)", "r²SCAN+rVV10": 2.09, "r²SCAN": 2.12, "PBEsol": 1.56, "LDA": 1.69, "HSE06": 3.42}], "agreement": {"margin": 0.03, "all methods": {"on_each_member's_sign": {"agree": 3, "disagree": 0}, "on_each_pair's_order": {"agree": 3, "disagree": 0}}, "r²SCAN against r²SCAN+rVV10": {"on_each_member's_sign": {"agree": 3, "disagree": 0}, "on_each_pair's_order": {"agree": 3, "disagree": 0}, "mean_difference": 0.04, "mean_absolute_difference_as_percent_of_the_mean_size": 2.5, "mean_absolute_difference_in_changes_between_members_as_percent_of_their_mean_size": 2.3}, "PBEsol against r²SCAN+rVV10": {"on_each_member's_sign": {"agree": 3, "disagree": 0}, "on_each_pair's_order": {"agree": 3, "disagree": 0}, "mean_difference": -0.507, "mean_absolute_difference_as_percent_of_the_mean_size": 31.9, "mean_absolute_difference_in_changes_between_members_as_percent_of_their_mean_size": 4.5}, "LDA against r²SCAN+rVV10": {"on_each_member's_sign": {"agree": 3, "disagree": 0}, "on_each_pair's_order": {"agree": 3, "disagree": 0}, "mean_difference": -0.4, "mean_absolute_difference_as_percent_of_the_mean_size": 25.2, "mean_absolute_difference_in_changes_between_members_as_percent_of_their_mean_size": 0.0}, "HSE06 against r²SCAN+rVV10": {"on_each_member's_sign": {"agree": 3, "disagree": 0}, "on_each_pair's_order": {"agree": 3, "disagree": 0}, "mean_difference": 1.34, "mean_absolute_difference_as_percent_of_the_mean_size": 84.5, "mean_absolute_difference_in_changes_between_members_as_percent_of_their_mean_size": 3.4}}}, {"quantity": "the barrier to uniform reversal by the layered hexagonal structure, in meV per formula unit", "methods_and_checks": ["DFT, from structures that the learned potential PET-MAD proposed. Each semilocal functional has its own relaxations, and any other method is a single point on those of r²SCAN+rVV10. A film is a bulk cell, strained from its own composition's stress-free wurtzite phase. A barrier is its top over the starting state, so it leaves out the larger climb from any lower structure on the way. Barriers have no measured values. The nearest checks against measurements follow, for r²SCAN+rVV10. The steepest slope of a uniform reversal's energy against its polarisation, in stress-free cells, against alloy films' coercive fields: 4.0 times as large on 9 values (mark 50%). This missed our marks. In clamped AlScN it's 6 times. Films switch by nuclei and moving walls. That slope's relative changes, against those of coercive fields: the changes are 39% off; 12 of 14 go the right way. This met our marks."], "members": [{"member": "n = 0 (Zn48O48)", "r²SCAN+rVV10": 251.5, "r²SCAN": 249.1, "PBEsol": 247.0, "LDA": 268.8, "HSE06": 286.3, "RPA@r²SCAN": 278.1}, {"member": "n = 4 (Zn44Be4O48)", "r²SCAN+rVV10": 246.2, "r²SCAN": 239.6, "PBEsol": 240.3, "LDA": 263.8, "HSE06": 264.1}, {"member": "n = 12 (Zn36Be12O48)", "r²SCAN+rVV10": 235.7, "r²SCAN": 224.1, "PBEsol": 231.6, "LDA": 257.5, "HSE06": 232.7}], "agreement": {"margin": 2.0, "all methods": {"on_each_member's_sign": {"agree": 3, "disagree": 0}, "on_each_pair's_order": {"agree": 3, "disagree": 0}}, "r²SCAN against r²SCAN+rVV10": {"on_each_member's_sign": {"agree": 3, "disagree": 0}, "on_each_pair's_order": {"agree": 3, "disagree": 0}, "mean_difference": -6.87, "mean_absolute_difference_as_percent_of_the_mean_size": 2.8, "mean_absolute_difference_in_changes_between_members_as_percent_of_their_mean_size": 58.2}, "PBEsol against r²SCAN+rVV10": {"on_each_member's_sign": {"agree": 3, "disagree": 0}, "on_each_pair's_order": {"agree": 3, "disagree": 0}, "mean_difference": -4.83, "mean_absolute_difference_as_percent_of_the_mean_size": 2.0, "mean_absolute_difference_in_changes_between_members_as_percent_of_their_mean_size": 11.4}, "LDA against r²SCAN+rVV10": {"on_each_member's_sign": {"agree": 3, "disagree": 0}, "on_each_pair's_order": {"agree": 3, "disagree": 0}, "mean_difference": 18.9, "mean_absolute_difference_as_percent_of_the_mean_size": 7.7, "mean_absolute_difference_in_changes_between_members_as_percent_of_their_mean_size": 28.5}, "HSE06 against r²SCAN+rVV10": {"on_each_member's_sign": {"agree": 3, "disagree": 0}, "on_each_pair's_order": {"agree": 3, "disagree": 0}, "mean_difference": 16.6, "mean_absolute_difference_as_percent_of_the_mean_size": 7.6, "mean_absolute_difference_in_changes_between_members_as_percent_of_their_mean_size": 239.2}}}, {"quantity": "the barrier on the lowest free path found, in meV per formula unit", "methods_and_checks": ["DFT, from structures that the learned potential PET-MAD proposed. Each semilocal functional has its own relaxations, and any other method is a single point on those of r²SCAN+rVV10. A film is a bulk cell, strained from its own composition's stress-free wurtzite phase. A barrier is its top over the starting state, so it leaves out the larger climb from any lower structure on the way. On a free path the rows of atoms needn't reverse in step, so its barrier depends on the cell's size. The main method is r²SCAN+rVV10. The other methods have only the saddle that is highest in the main one. Barriers have no measured values. The nearest checks against measurements follow, for r²SCAN+rVV10. The steepest slope of a uniform reversal's energy against its polarisation, in stress-free cells, against alloy films' coercive fields: 4.0 times as large on 9 values (mark 50%). This missed our marks. In clamped AlScN it's 6 times. Films switch by nuclei and moving walls. That slope's relative changes, against those of coercive fields: the changes are 39% off; 12 of 14 go the right way. This met our marks."], "members": [{"member": "n = 0 (Zn48O48)", "r²SCAN+rVV10": 69.5, "r²SCAN": 63.7, "PBEsol": 61.4, "LDA": 69.4, "HSE06": 60.4}, {"member": "n = 4 (Zn44Be4O48)", "r²SCAN+rVV10": 63.9, "r²SCAN": 58.1, "PBEsol": 56.6, "LDA": 64.3, "HSE06": 53.2}, {"member": "n = 12 (Zn36Be12O48)", "r²SCAN+rVV10": 52.4, "r²SCAN": 46.4, "PBEsol": 46.9, "LDA": 54.3, "HSE06": 38.9}], "agreement": {"margin": 2.0, "all methods": {"on_each_member's_sign": {"agree": 3, "disagree": 0}, "on_each_pair's_order": {"agree": 3, "disagree": 0}}, "r²SCAN against r²SCAN+rVV10": {"on_each_member's_sign": {"agree": 3, "disagree": 0}, "on_each_pair's_order": {"agree": 3, "disagree": 0}, "mean_difference": -5.87, "mean_absolute_difference_as_percent_of_the_mean_size": 9.5, "mean_absolute_difference_in_changes_between_members_as_percent_of_their_mean_size": 1.2}, "PBEsol against r²SCAN+rVV10": {"on_each_member's_sign": {"agree": 3, "disagree": 0}, "on_each_pair's_order": {"agree": 3, "disagree": 0}, "mean_difference": -6.97, "mean_absolute_difference_as_percent_of_the_mean_size": 11.2, "mean_absolute_difference_in_changes_between_members_as_percent_of_their_mean_size": 15.2}, "LDA against r²SCAN+rVV10": {"on_each_member's_sign": {"agree": 3, "disagree": 0}, "on_each_pair's_order": {"agree": 3, "disagree": 0}, "mean_difference": 0.733, "mean_absolute_difference_as_percent_of_the_mean_size": 1.3, "mean_absolute_difference_in_changes_between_members_as_percent_of_their_mean_size": 11.7}, "HSE06 against r²SCAN+rVV10": {"on_each_member's_sign": {"agree": 3, "disagree": 0}, "on_each_pair's_order": {"agree": 3, "disagree": 0}, "mean_difference": -11.1, "mean_absolute_difference_as_percent_of_the_mean_size": 17.9, "mean_absolute_difference_in_changes_between_members_as_percent_of_their_mean_size": 25.7}}}, {"quantity": "the polarisation that reverses by the layered hexagonal structure, in μC/cm²", "methods_and_checks": ["DFT, from structures that the learned potential PET-MAD proposed. Each semilocal functional has its own relaxations, and any other method is a single point on those of r²SCAN+rVV10. A film is a bulk cell, strained from its own composition's stress-free wurtzite phase. The nearest checks against measurements follow, for r²SCAN+rVV10. The polarisation, against the remanent one of AlScN, AlBN, AlYN, AlGdN, GaScN and ZnMgO films: 7% off on 15 values (mark 10%); the changes are 37% off; 6 of 6 go the right way. This met our marks."], "members": [{"member": "n = 0 (Zn48O48)", "r²SCAN+rVV10": 85.5, "r²SCAN": 84.9, "PBEsol": 85.6, "LDA": 88.1}, {"member": "n = 4 (Zn44Be4O48)", "r²SCAN+rVV10": 87.9, "r²SCAN": 87.3, "PBEsol": 88.1, "LDA": 90.7}, {"member": "n = 12 (Zn36Be12O48)", "r²SCAN+rVV10": 92.6, "r²SCAN": 92.0, "PBEsol": 92.8, "LDA": 95.4}], "agreement": {"margin": 0.3, "all methods": {"on_each_member's_sign": {"agree": 3, "disagree": 0}, "on_each_pair's_order": {"agree": 3, "disagree": 0}}, "r²SCAN against r²SCAN+rVV10": {"on_each_member's_sign": {"agree": 3, "disagree": 0}, "on_each_pair's_order": {"agree": 3, "disagree": 0}, "mean_difference": -0.6, "mean_absolute_difference_as_percent_of_the_mean_size": 0.7, "mean_absolute_difference_in_changes_between_members_as_percent_of_their_mean_size": 0.0}, "PBEsol against r²SCAN+rVV10": {"on_each_member's_sign": {"agree": 3, "disagree": 0}, "on_each_pair's_order": {"agree": 3, "disagree": 0}, "mean_difference": 0.167, "mean_absolute_difference_as_percent_of_the_mean_size": 0.2, "mean_absolute_difference_in_changes_between_members_as_percent_of_their_mean_size": 1.4}, "LDA against r²SCAN+rVV10": {"on_each_member's_sign": {"agree": 3, "disagree": 0}, "on_each_pair's_order": {"agree": 3, "disagree": 0}, "mean_difference": 2.73, "mean_absolute_difference_as_percent_of_the_mean_size": 3.1, "mean_absolute_difference_in_changes_between_members_as_percent_of_their_mean_size": 2.8}}}]}